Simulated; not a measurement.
{"material": "amorphous SiO₂/largely crystalline HfO₂ with an oxide layer of 75% U and 25% B", "family": "dipole layers between amorphous silica and largely crystalline hafnia", "design": {"dopant": "U", "codopant": "B", "share": 25}, "added_cations_1e14_per_cm2": {"B": 1.81, "U": 5.44}, "method": "Learned potentials made this structure. NEP89 quenched the two films, and PET-MAD relaxed them, and then, with every mass set to 25 u, melted the middle of the stack at 5000 K, held it at 3200 K for 4.5 ps, cooled it to 1400 K in 9 ps and then to 100 K, and relaxed it. r²SCAN at 500 eV (PAW, Γ point, dipole correction) then relaxed it for up to 12 steps, towards 0.12 eV/Å. Atoms tagged 0 stayed where the potentials put them, and those tagged 2 moved as one body. The undoped stacks' and crystalline oxides' values were calculated beforehand in the DFT code, with the same PAW files. A threshold shift is the vacuum step of a blank, which is the same stack with a layer of HfO₂, less this stack's.", "check_against_measurements": "This method missed its check: for six elements, differences between mean shifts were 0.32 V off, where 0.25 was allowed and predicting no change gives 0.44. That supports a large change's direction, and not its size. The other quantities are unchecked. No measured shift was compared for B. No measured shift was compared for U.", "limits": "There is no silicon channel, gate metal or fixed charge, and the layer was put at the interface by hand. The potentials have no explicit long-range electrostatics. PET-MAD's energies favour large dipoles more than r²SCAN's do, so it probably exaggerates differences between layers. The slab's free faces can set its gap. The melt's height is fixed by an assumed volume for each oxide, which the added thickness mostly repeats.", "note": "This is one small glass. Its step scatters from glass to glass by 0.6 to 1.2 V, depending on the layer, so only the mean of many is a prediction. A state's shares are as the DFT code divides it among the atoms, and another division would give other shares.", "zero_of_the_shifts": "The blank only adds HfO₂ to HfO₂, which should shift nothing, yet its vacuum step lies 0.26 ± 0.05 V from that of the stack with no layer, for an unknown cause. So the zero of these shifts is unsure by about that much, and those from the blank were mostly more negative than the measured ones.", "threshold_shift_of_all_cells_V": {"mean": -0.336, "standard_error": 0.064, "cells": 117, "mean_from_the_stack_with_no_layer": -0.076}, "r2SCAN": {"vacuum_step_hafnia_less_silica_eV": -1.492, "slab_gap_eV": 1.789, "highest_filled_state_shares": {"O": 0.95, "Si": 0.0, "Hf": 0.05, "B": 0.0, "U": 0.0}, "lowest_empty_state_shares": {"O": 0.1, "Si": 0.0, "Hf": 0.0, "B": 0.0, "U": 0.9}, "threshold_shift_V": 0.725, "largest_force_left_eV_per_angstrom": 0.099, "dopants": {"B": {"effective_coordination_number": 3.0, "oxygen_bond_angstrom": 1.371, "share_of_its_oxygens_on_Si": 0.67, "share_of_its_oxygens_on_Hf": 0.0}, "U": {"effective_coordination_number": 4.05, "oxygen_bond_angstrom": 1.968, "share_of_its_oxygens_on_Si": 0.09, "share_of_its_oxygens_on_Hf": 0.36}}, "Si_O_Si_bridges": 44, "oxygens_on_one_Si": 8, "O_O_bonds": 0}, "structure_from_the_learned_potentials": {"cell_angstrom": [10.5, 10.5, 30.0], "elements": "O Si Si O O Si Si O O Si O O O O O O Si Si O O O O O Si O O O O O Si O O Si Si Si O O O O O Si O Si O O Si O Si O O O O O O Si Si Si O Si O Si O O O O O Si Si Si O O O O O Hf O O O O O Hf O Hf O Hf O O O O Hf O O O O O Hf O Hf Hf O Hf O O Hf Hf O O O O Hf O O Hf O O Hf Hf O Hf Hf O Hf Hf O O O Hf O O O O Hf O Hf O O Hf Hf O O O O O O O O O O B U O O U B O U O O O O O O O O O O U O O O U U O", "tags": "10001001011011011111001100001111101001110010110010011001110010110010011122221221212122121122222112222121121211221221121211111121211221122211111111111111111111111111111111111", "positions_angstrom": [[2.633, 2.387, 10.582], [0.858, 0.258, 6.435], [0.683, 7.931, 6.087], [0.767, 7.976, 7.718], [6.76, 2.762, 15.604], [5.648, 7.048, 6.342], [1.409, 3.101, 6.5], [2.786, 10.149, 16.767], [6.904, 7.275, 5.29], [3.789, 2.65, 11.72], [9.603, 8.371, 12.478], [8.52, 2.298, 7.963], [6.175, 0.188, 11.681], [2.289, 4.786, 16.306], [2.857, 6.079, 7.807], [4.376, 8.916, 11.136], [7.365, 5.463, 13.078], [6.628, 1.699, 11.639], [10.196, 6.458, 10.808], [2.387, 8.912, 9.45], [10.346, 3.455, 6.242], [1.143, 9.414, 5.553], [3.722, 4.146, 12.384], [0.108, 7.963, 11.279], [4.306, 6.373, 5.686], [8.108, 4.556, 6.741], [7.948, 8.412, 7.374], [8.141, 2.042, 5.49], [6.332, 9.392, 9.376], [8.11, 2.977, 9.383], [6.068, 10.05, 19.35], [0.852, 0.181, 12.18], [8.047, 8.303, 12.97], [8.178, 8.204, 5.754], [5.949, 9.279, 10.96], [1.36, 10.481, 7.958], [1.685, 6.778, 5.559], [3.863, 4.139, 9.122], [5.329, 2.562, 11.234], [1.705, 7.952, 11.68], [8.206, 0.493, 6.043], [6.148, 6.028, 7.49], [7.802, 2.85, 14.4], [6.993, 0.261, 7.138], [7.734, 6.897, 13.709], [3.024, 8.154, 10.698], [1.627, 2.932, 8.087], [8.802, 3.104, 6.566], [10.344, 9.002, 10.011], [5.395, 8.51, 7.071], [6.852, 3.969, 8.992], [9.322, 3.934, 9.963], [3.631, 6.697, 10.289], [9.749, 0.4, 6.557], [2.838, 5.842, 6.213], [2.384, 3.43, 9.398], [8.99, 5.498, 10.359], [7.906, 5.4, 11.558], [6.639, 9.308, 7.806], [1.596, 1.596, 5.867], [9.457, 0.898, 15.937], [2.412, 4.269, 5.927], [7.078, 8.339, 11.658], [7.738, 1.879, 10.477], [9.667, 7.594, 5.564], [8.064, 9.692, 5.048], [3.09, 5.586, 9.302], [0.899, 9.18, 8.808], [7.376, 5.182, 8.058], [8.335, 6.103, 8.993], [5.055, 1.442, 17.598], [1.712, 4.855, 9.858], [4.55, 6.536, 23.14], [4.22, 8.285, 24.951], [3.072, 10.036, 24.525], [7.029, 4.786, 24.905], [4.876, 4.526, 17.382], [9.473, 8.289, 24.948], [7.072, 10.039, 22.946], [4.181, 6.927, 15.137], [0.408, 1.286, 23.419], [10.14, 4.555, 17.33], [5.665, 4.785, 23.427], [8.644, 6.548, 19.253], [3.075, 3.035, 24.523], [1.777, 4.791, 24.901], [0.653, 6.554, 19.356], [7.078, 6.53, 22.944], [3.203, 1.277, 21.152], [7.383, 10.039, 20.862], [4.548, 3.036, 23.132], [4.546, 10.039, 23.141], [9.799, 6.539, 23.135], [1.775, 1.286, 24.891], [9.472, 4.791, 24.952], [2.138, 10.01, 20.803], [3.18, 6.041, 18.832], [8.328, 6.536, 24.528], [5.663, 1.288, 23.43], [9.47, 1.282, 24.947], [8.326, 3.037, 24.533], [5.936, 8.316, 21.287], [1.822, 3.04, 22.939], [2.133, 3.025, 20.824], [4.756, 4.658, 19.585], [7.078, 3.036, 22.947], [3.556, 10.119, 19.338], [9.798, 3.04, 23.143], [0.68, 1.279, 21.174], [9.877, 1.289, 19.578], [9.792, 10.036, 23.13], [7.031, 8.286, 24.897], [9.844, 4.867, 19.587], [1.822, 10.033, 22.938], [1.827, 6.536, 22.939], [7.403, 3.053, 20.868], [7.239, 6.544, 20.816], [4.217, 1.29, 24.951], [4.814, 8.458, 19.474], [3.074, 6.535, 24.526], [3.233, 4.809, 21.044], [4.734, 1.294, 19.677], [2.045, 6.466, 20.788], [8.13, 0.051, 16.199], [0.85, 3.106, 19.196], [7.255, 2.103, 13.071], [0.413, 4.79, 23.424], [4.456, 3.964, 14.614], [1.779, 8.288, 24.895], [9.199, 2.166, 14.942], [8.437, 8.251, 21.108], [8.326, 10.035, 24.527], [7.028, 1.29, 24.906], [9.845, 8.222, 19.644], [5.756, 6.536, 19.402], [4.219, 4.782, 24.946], [0.412, 8.29, 23.42], [5.66, 8.287, 23.427], [5.176, 8.961, 13.572], [6.05, 3.045, 19.431], [8.448, 4.837, 21.076], [8.482, 1.294, 21.095], [3.538, 2.979, 19.347], [5.965, 1.266, 21.32], [5.946, 4.786, 21.305], [8.844, 10.043, 19.365], [1.459, 2.529, 14.657], [2.541, 9.579, 14.246], [7.438, 9.704, 15.367], [3.604, 6.315, 16.855], [0.684, 8.317, 21.267], [10.119, 1.394, 17.358], [4.335, 9.309, 15.128], [4.654, 4.472, 13.34], [5.772, 5.185, 13.05], [1.16, 9.343, 17.014], [3.212, 8.131, 20.761], [7.922, 9.465, 14.101], [3.409, 1.506, 12.768], [0.654, 4.749, 21.238], [4.43, 1.022, 15.094], [8.839, 3.045, 19.346], [8.143, 4.37, 13.991], [0.156, 0.026, 15.275], [1.924, 7.572, 16.463], [2.46, 2.223, 16.964], [1.557, 0.962, 13.628], [0.862, 9.968, 19.202], [4.438, 8.093, 17.491], [10.071, 8.467, 17.446], [4.731, 2.682, 16.197], [1.002, 3.336, 16.959], [6.287, 9.225, 15.887]]}, "structure_after_r2SCAN": {"cell_angstrom": [10.5, 10.5, 30.0], "elements": "O Si Si O O Si Si O O Si O O O O O O Si Si O O O O O Si O O O O O Si O O Si Si Si O O O O O Si O Si O O Si O Si O O O O O O Si Si Si O Si O Si O O O O O Si Si Si O O O O O Hf O O O O O Hf O Hf O Hf O O O O Hf O O O O O Hf O Hf Hf O Hf O O Hf Hf O O O O Hf O O Hf O O Hf Hf O Hf Hf O Hf Hf O O O Hf O O O O Hf O Hf O O Hf Hf O O O O O O O O O O B U O O U B O U O O O O O O O O O O U O O O U U O", "tags": "10001001011011011111001100001111101001110010110010011001110010110010011122221221212122121122222112222121121211221221121211111121211221122211111111111111111111111111111111111", "positions_angstrom": [[2.571, 2.39, 10.635], [0.858, 0.258, 6.435], [0.683, 7.931, 6.087], [0.767, 7.976, 7.718], [6.798, 2.758, 15.658], [5.648, 7.048, 6.342], [1.409, 3.101, 6.5], [2.794, 10.066, 17.021], [6.904, 7.275, 5.29], [3.673, 2.561, 11.839], [9.543, 8.315, 12.459], [8.52, 2.298, 7.963], [6.265, 0.08, 11.719], [2.256, 4.732, 16.501], [2.857, 6.079, 7.807], [4.36, 8.899, 11.147], [7.361, 5.376, 13.098], [6.589, 1.624, 11.682], [10.177, 6.414, 10.828], [2.377, 8.91, 9.47], [10.346, 3.455, 6.242], [1.143, 9.414, 5.553], [3.689, 4.04, 12.531], [0.082, 7.926, 11.274], [4.306, 6.373, 5.686], [8.108, 4.556, 6.741], [7.948, 8.412, 7.374], [8.141, 2.042, 5.49], [6.341, 9.353, 9.387], [8.085, 2.962, 9.386], [6.118, 9.889, 19.512], [0.797, -0.014, 12.207], [8.0, 8.211, 12.976], [8.178, 8.204, 5.754], [5.94, 9.211, 10.964], [1.36, 10.481, 7.958], [1.685, 6.778, 5.559], [3.856, 4.116, 9.142], [5.204, 2.376, 11.367], [1.683, 7.899, 11.68], [8.206, 0.493, 6.043], [6.148, 6.028, 7.49], [7.807, 2.789, 14.421], [6.993, 0.261, 7.138], [7.709, 6.813, 13.742], [3.006, 8.127, 10.707], [1.627, 2.932, 8.087], [8.802, 3.104, 6.566], [10.338, 8.974, 10.01], [5.395, 8.51, 7.071], [6.852, 3.969, 8.992], [9.302, 3.894, 9.995], [3.625, 6.68, 10.284], [9.749, 0.4, 6.557], [2.838, 5.842, 6.213], [2.376, 3.414, 9.415], [8.968, 5.461, 10.377], [7.87, 5.352, 11.569], [6.639, 9.308, 7.806], [1.596, 1.596, 5.867], [9.367, 0.803, 15.994], [2.412, 4.269, 5.927], [6.985, 8.206, 11.7], [7.646, 1.891, 10.487], [9.667, 7.594, 5.564], [8.064, 9.692, 5.048], [3.084, 5.565, 9.295], [0.899, 9.18, 8.808], [7.376, 5.182, 8.058], [8.33, 6.083, 9.013], [5.127, 1.346, 17.738], [1.705, 4.847, 9.858], [4.601, 6.377, 23.314], [4.271, 8.127, 25.125], [3.123, 9.877, 24.699], [7.08, 4.627, 25.079], [4.912, 4.369, 17.535], [9.524, 8.13, 25.122], [7.123, 9.88, 23.119], [4.048, 6.928, 15.274], [0.459, 1.127, 23.592], [10.166, 4.382, 17.494], [5.716, 4.626, 23.6], [8.689, 6.387, 19.423], [3.126, 2.877, 24.696], [1.828, 4.632, 25.075], [0.694, 6.387, 19.53], [7.129, 6.371, 23.117], [3.258, 1.127, 21.32], [7.427, 9.882, 21.034], [4.599, 2.877, 23.306], [4.597, 9.88, 23.314], [9.85, 6.381, 23.309], [1.826, 1.127, 25.065], [9.524, 4.632, 25.125], [2.186, 9.864, 20.966], [3.259, 5.937, 18.979], [8.379, 6.378, 24.702], [5.714, 1.129, 23.604], [9.522, 1.123, 25.12], [8.377, 2.878, 24.707], [5.985, 8.165, 21.448], [1.873, 2.881, 23.113], [2.187, 2.871, 21.001], [4.809, 4.511, 19.761], [7.129, 2.878, 23.121], [3.619, 9.966, 19.528], [9.849, 2.881, 23.317], [0.735, 1.118, 21.324], [9.904, 1.128, 19.761], [9.843, 9.877, 23.304], [7.082, 8.127, 25.071], [9.881, 4.708, 19.774], [1.873, 9.874, 23.112], [1.878, 6.377, 23.112], [7.447, 2.896, 21.044], [7.288, 6.388, 20.987], [4.268, 1.132, 25.125], [4.86, 8.303, 19.657], [3.126, 6.376, 24.7], [3.28, 4.679, 21.2], [4.787, 1.146, 19.836], [2.083, 6.321, 20.969], [7.988, 0.023, 16.185], [0.906, 2.938, 19.33], [7.235, 2.032, 13.109], [0.464, 4.631, 23.598], [4.434, 3.928, 14.769], [1.83, 8.129, 25.069], [9.194, 2.064, 14.962], [8.494, 8.092, 21.268], [8.377, 9.877, 24.701], [7.08, 1.132, 25.08], [9.884, 8.061, 19.802], [5.81, 6.384, 19.567], [4.27, 4.623, 25.12], [0.463, 8.131, 23.594], [5.712, 8.129, 23.6], [4.922, 9.083, 13.663], [6.104, 2.903, 19.598], [8.501, 4.683, 21.255], [8.541, 1.136, 21.277], [3.59, 2.837, 19.533], [6.018, 1.112, 21.478], [5.996, 4.63, 21.472], [8.887, 9.889, 19.539], [1.44, 2.204, 14.93], [2.383, 9.603, 14.561], [7.366, 9.619, 15.351], [3.621, 6.221, 17.011], [0.729, 8.183, 21.415], [10.107, 1.204, 17.416], [4.264, 9.262, 15.323], [4.643, 4.364, 13.474], [5.777, 5.04, 13.137], [1.098, 9.329, 17.117], [3.254, 7.975, 20.931], [7.855, 9.387, 14.093], [3.157, 1.445, 12.874], [0.707, 4.572, 21.4], [4.578, 0.985, 15.219], [8.886, 2.882, 19.52], [8.196, 4.285, 13.968], [-0.022, -0.165, 15.306], [1.94, 7.536, 16.815], [2.539, 2.154, 17.192], [1.314, 0.832, 13.678], [0.923, 9.829, 19.31], [4.514, 7.968, 17.62], [10.047, 8.416, 17.56], [4.798, 2.6, 16.34], [1.04, 3.194, 17.142], [6.253, 9.055, 15.876]]}, "run_times": ["melt and quench of 2 cells with the learned potential PET-MAD, 64 runs (173 atoms): 2,401 to 6,276 s each on 4 vCPUs (AMD EPYC, Intel Xeon).", "r²SCAN relaxation, 126 runs (173 atoms): 574 to 7,458 s each on 16 vCPUs (AMD EPYC, Intel Xeon).", "HSE06 single point, 4 runs (173 atoms): 693 to 2,666 s each on 16 vCPUs (AMD EPYC, Intel Xeon)."]}